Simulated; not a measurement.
{"formula": "La2InGaO6", "space_group": "P2_1/c", "property": "refractive index and optical absorption", "method": {"name": "r²SCAN by independent particles, moved to HSE06's gap, without excitons, local fields, phonons or spin–orbit coupling", "program": "dft", "known_error": "In our tests on 54 crystals with direct gaps over 1.2 eV, it missed the refractive index measured below the gap by 3% on average, while Abbe numbers were about a quarter too high, and absorption near the edge was often only half the measured."}, "notes": ["r²SCAN misplaces the f levels of La, so the transitions from or to them are unreliable.", "The remaining notes are on the crystal's structure and ground state.", "The gap in r²SCAN is typically 20 to 30% too narrow, by our tests."], "structure": {"cell": {"a": 5.632, "b": 5.736, "c": 9.779, "beta": 124.8}, "sites": [["La", "4e", 0.2616, 0.0436, 0.7503], ["In", "2a", 0, 0, 0], ["Ga", "2d", 0.5, 0, 0.5], ["O", "4e", 0.1682, 0.0275, 0.2604], ["O", "4e", 0.2652, 0.6973, 0.048], ["O", "4e", 0.3551, 0.216, 0.051]], "relaxed_in": "r²SCAN", "starting_structure": "a calculated one from the Alexandria database"}, "values": {"refractive_index_at_long_wavelengths": 2.06, "electronic_permittivity": 4.23, "refractive_index_at_589_nm": 2.1, "refractive_index_at_589_nm_by_polarisation": {"perpendicular to the ab plane": 2.08, "along b": 2.1, "along a": 2.11}, "birefringence_at_long_wavelengths": 0.026, "birefringence_at_589_nm": 0.027, "abbe_number": 38, "onset_of_direct_absorption_at_1_per_μm_eV": 5.11, "onset_above_band_gap_eV": 0.22, "onset_of_direct_absorption_at_10_per_μm_eV": 5.56, "direct_absorption_at_589_nm_per_μm": 0, "efficiency_of_an_ideal_solar_cell_0.5_μm_thick_by_direct_absorption_percent": 0.0}, "ground_state": {"method": "r²SCAN", "program": "dft", "energy_above_hull_meV_per_atom": 24, "magnetic_order": "none"}, "notes_on_the_results": {"notes": ["Every transition is moved up by 0.88 eV, which makes the least direct gap 4.89 eV, as in HSE06. That is also its band gap.", "The transition across r²SCAN's least direct gap, at Γ, is forbidden or nearly so: its Kane energy 2|p|²/m is under 0.01 eV. The first transition at that point whose mean Kane energy is 1 eV or more lies 0.22 eV higher.", "The polarisations' onsets lie close together: their spread, from where one reaches 1 per μm to where all do, is 0.08 eV.", "Up to 12 eV, the mean ε₂, smoothed, has a peak of 6.2 at 8.9 eV.", "The onsets share the error of HSE06's gap. In our tests on crystals other than halides to which it gave 4 to 6 eV, HSE06 missed 14 measured band gaps by 0.4 eV on average, nearly always too narrow, and 28 edges of absorption by as much, either way."]}, "run_times": {"this_property": ["HSE06 single point with band energies (20 atoms, 24 k-points, bands at 4 k-points): 23 s on 16 vCPUs (AMD EPYC).", "r²SCAN single point with independent-particle optics, 2 runs (20 atoms, 72 k-points): 31 s (1 k-point for the optics, 82 empty bands) and 11 min (106 empty bands) on 4 vCPUs (AMD EPYC).", "Together these used 50 vCPU-minutes."]}}